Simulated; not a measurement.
{"formula": "K3B6O10Br", "space_group": "R3m", "property": "point defect", "of": {"defect": "interstitial H"}, "method": {"name": "HSE06 supercell at one k-point, with the atoms held where r²SCAN left them after a search in PBEsol, and corrected for its size", "program": "VASP 6.6.1, with our DFT code for the band gap and the permittivities, and pydefect 0.10.1 for the correction", "known_error": "Hydrogen's levels were 0.09 eV from measured ones on average in eight semiconductors, though in wide gaps it came out deep where a shallow state is also seen."}, "notes": ["Charges from +1 to −1 were calculated, in a supercell of 80 atoms whose images lie 10.1 Å apart. There, at one mean-value k-point, away from Γ, VASP relaxed twelve defect structures with PBEsol, and then, with r²SCAN, the best at each charge that the defect held. A relaxation stops, often at its first step in the second functional, once it is predicted to gain under 4 meV more in the first or 8 meV in the second, and that gain is counted. One that runs out of steps may have up to 50 meV left. The size correction (after Kumagai and Oba) uses a static permittivity of 4.9 to 5.1 by axis.", "Only its likeliest places were calculated, so a lower one may have been missed. Only the nearest neighbours are listed, so longer bonds may be left out.", "The remaining notes are on the crystal's structure and ground state.", "The gap in r²SCAN is typically 20 to 30% too narrow, by our tests."], "caution": "Some of these results are doubtful; see the notes after them.", "values": {"host_band_gap_eV": 6.65, "stable_charges": [1, -1], "transition_levels": [{"charges": "+1/-1", "above_valence_band_eV": 3.38, "below_conduction_band_eV": 3.27}]}, "structure": {"cell": {"a": 10.114, "c": 8.859}, "sites": [["K", "9b", 0.1527, 0.8473, 0], ["B", "9b", 0.1501, 0.8499, 0.5538], ["B", "9b", 0.2461, 0.7539, 0.3359], ["O", "3a", 0, 0, 0.6624], ["O", "9b", 0.2222, 0.7778, 0.4928], ["O", "18c", 0.1002, 0.4328, 0.2572], ["Br", "3a", 0, 0, 0.2205]], "relaxed_in": "r²SCAN", "starting_structure": "a measured one from the Crystallography Open Database"}, "ground_state": {"method": "r²SCAN", "program": "our DFT code", "energy_above_hull_meV_per_atom": 0, "magnetic_order": "none"}, "notes_on_the_results": {"notes": ["VASP then ran HSE06 on four of the defect's structures and on the perfect cell, with the atoms held. Those are the states that were stable in r²SCAN or might become so, and the hybrid hasn't tested any other charge. The valence-band top is the perfect cell's highest level, moved by r²SCAN's step from its k-point to the true top, and the gap of 6.7 eV is HSE06's by our DFT code.", "As the Fermi level rises through the gap, the defect's charge goes from +1 to −1. (+1/−1) lies 3.38 eV above the valence-band top and 3.27 eV below the conduction-band bottom. It takes more than one electron at once (negative U), and there the charge 0 lies 0.93 eV higher.", "Counting from the valence-band top, the study from r²SCAN's energies, in the same gap, has (+1/−1) at 3.30 eV.", "At a charge of +1, it has 1 O at 1.02 Å. At a charge of −1, it has 1 B at 1.26 Å.", "HSE06 often makes so wide a gap too narrow, by a few tenths of an eV or, in the widest, by over 2 eV, so levels may lie further from one edge or both than is given, and one just inside the true gap may be missed."]}, "run_times": {"this_property": ["Our DFT code, r²SCAN single point (20 atoms, 54 k-points): 11 s on 4 vCPUs (AMD EPYC).", "Our DFT code, HSE06 single point (20 atoms, 3×3×3 k-mesh): 18 s on 16 vCPUs (Intel Xeon).", "Our DFT code, r²SCAN single point with band energies (20 atoms, 100 k-points, bands at 4 k-points): 15 s on 4 vCPUs (Intel Xeon).", "Our DFT code, r²SCAN DFPT Γ-point phonons, permittivity and Born charges with their ground state (20 atoms, 54 k-points, further k-points of its own for the field's response): 35 s on 16 vCPUs (AMD EPYC).", "pydefect, finite-size charge corrections, 21 runs: 2 to 3 s each on 4 vCPUs, summing to 45 s.", "Its runs, timed or not, include those on the perfect crystal, and the semilocal search for the defect's structures."]}}